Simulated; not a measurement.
{"material": "amorphous B₆₃Si₂₀Mg₁₇ oxide", "nominal_atomic_percent": {"B": 25.05, "Mg": 6.76, "O": 60.24, "Si": 7.95}, "how_its_cells_were_made": "The learned potential PET-MAD-S 1.6 cooled 6 melts of about 101 atoms (starting temperature 2900 to 4400 K) at 80 to 120 K/ps, with its pressure corrected to DFT's, to 45% of their starting temperature, and then to 300 K in a few ps. VASP, in r²SCAN+rVV10 without spin, then relaxed each glass's atoms and volume at 0 K. Springs kept the hot anions from pairing. So fast a quench leaves more disorder than a real glass has, and the composition may really crystallise or unmix.", "cell": "Number 1 of 6. One cell's values scatter about the glass's.", "atoms_in_the_cell": {"B": 26, "Mg": 7, "O": 62, "Si": 8}, "structure": {"method": "A learned potential's quench, last relaxed in r²SCAN+rVV10 by our DFT code.", "cubic_cell_side_angstrom": 10.896, "positions_angstrom": {"B": [[6.06, 0.17, 5.11], [2.75, 9.34, 7.99], [3.04, 6.95, 7.84], [10.84, 3.91, 0.28], [0.1, 0.46, 4.33], [0.87, 4.41, 6.91], [2.45, 3.22, 5.52], [8.4, 0.02, 7.89], [7.09, 1.86, 8.29], [4.09, 3.37, 1.59], [5.16, 9.71, 1.22], [9.17, 7.9, 3.3], [4.4, 1.96, 5.08], [0.94, 10.02, 6.37], [6.7, 6.01, 5.21], [2.73, 7.04, 5.51], [0.2, 0.27, 1.85], [4.11, 5.2, 9.27], [5.06, 3.24, 8.03], [9.86, 9.76, 9.49], [4.7, 1.04, 0.6], [7.13, 8.72, 2.17], [1.6, 4.04, 1.86], [2.03, 5.26, 3.96], [3.74, 10.15, 10.07], [1.45, 4.74, 9.34]], "Mg": [[6.76, 3.57, 5.69], [7.67, 6.51, 8.18], [2.49, 1.51, 7.47], [9.22, 4.85, 6.66], [3.28, 2.62, 10.03], [5.32, 8.08, 9.25], [4.73, 8.26, 4.15]], "O": [[4.99, 4.57, 8.29], [1.66, 5.13, 2.65], [0.8, 4.78, 10.53], [6.5, 5.21, 4.1], [8.59, 2.95, 5.88], [6.47, 8.16, 7.66], [0.75, 4.91, 8.2], [0.7, 0.4, 3.11], [4.8, 4.08, 2.45], [9.94, 10.46, 1.61], [2.01, 10.32, 7.29], [4.4, 6.61, 3.27], [4.66, 9.24, 0.04], [7.24, 5.43, 6.29], [7.23, 4.28, 10.75], [4.86, 0.69, 4.78], [9.24, 0.58, 6.97], [9.85, 7.89, 2.11], [5.95, 9.71, 5.37], [6.33, 7.34, 5.19], [0.11, 8.96, 6.47], [4.69, 2.4, 0.77], [5.11, 0.15, 1.56], [7.1, 0.52, 7.95], [1.95, 6.47, 4.54], [3.93, 9.68, 8.67], [0.37, 3.53, 1.51], [9.91, 8.76, 10.44], [6.35, 6.0, 1.57], [3.03, 1.96, 5.45], [6.66, 6.77, 9.91], [4.22, 0.62, 10.3], [0.84, 0.1, 5.43], [2.36, 10.05, 10.38], [1.77, 1.59, 9.35], [7.93, 2.25, 9.27], [3.28, 8.25, 5.39], [2.73, 3.39, 1.33], [5.07, 3.06, 5.14], [7.77, 9.12, 1.05], [0.9, 0.8, 0.81], [0.06, 4.71, 5.93], [5.75, 8.92, 2.23], [8.35, 9.08, 6.01], [3.87, 6.62, 8.88], [9.8, 7.64, 4.47], [6.32, 2.77, 7.58], [1.81, 3.35, 6.74], [2.81, 4.48, 9.37], [8.59, 4.76, 8.54], [9.32, 6.92, 7.04], [4.1, 2.34, 8.24], [4.71, 5.13, 10.59], [2.28, 8.09, 7.98], [2.95, 6.26, 6.68], [7.81, 8.25, 3.26], [10.86, 10.66, 9.38], [2.51, 4.09, 4.52], [9.7, 3.43, 10.65], [7.23, 0.86, 5.14], [9.74, 0.97, 4.44], [8.74, 9.9, 8.74]], "Si": [[6.82, 8.58, 6.18], [6.25, 5.57, 0.0], [9.67, 8.09, 6.05], [5.44, 5.53, 2.84], [1.25, 0.33, 10.2], [9.42, 9.04, 1.05], [8.72, 1.38, 5.63], [8.39, 3.76, 9.76]]}}, "density": {"method": "The volume that VASP's r²SCAN+rVV10 gave after the learned potential's quench.", "known_error": "It was 4% from the measured density (root mean square) in 45 oxide glasses and dense films.", "g_per_cm3": 2.14}, "thermal_conductivity": {"method": "Calculated by the harmonic theory of Allen and Feldman, in r²SCAN+rVV10 without spin, by our plane-wave PAW DFT code. That relaxed the cell's atoms again at its volume, to 0.003 eV/Å, and found its force constants by perturbation theory, at 500 eV and Γ. They were interpolated to 4×4×4 wavevectors, with the long-ranged forces of the Born charges. A mode's diffusivity sums its couplings to the others by the heat flux, and we gave that sum's delta function a Gaussian's standard deviation of 1.7 meV, which is four spacings of the lower half of the modes. The modes have Bose–Einstein statistics, and the structure is frozen at every temperature. Anharmonicity, the long free paths of sound waves, any electrons' heat and a film's interfaces are left out.", "known_error": "It usually reads low, and it failed its check on films. For about 55 bulk oxide glasses at room temperature, it gave a median 0.8 of the measured value, and 0.65 to 1.1 for eight in ten. About a quarter of those were measured as diffusivities, which we multiplied by our own heat capacities. For 19 oxide and nitride films the median was 0.8 too, but that range was 0.5 to 1.6, and it predicted the changes between one laboratory's films no better than assuming none. In–Zn and In–Ga–Zn oxides read 0.45 to 0.75, and no oxide of Hf or Zr could be checked. Other temperatures are nearly unchecked, and the cold values can be much lower still, as Si₃N₄'s was at 100 K.", "at_300_k_w_per_m_k": 0.711, "along_x_y_and_z_at_300_k_w_per_m_k": [0.706, 0.655, 0.772], "by_temperature_w_per_m_k": {"100 K": 0.341, "150 K": 0.472, "200 K": 0.572, "250 K": 0.649, "300 K": 0.711, "400 K": 0.804, "500 K": 0.869, "600 K": 0.915}}, "dielectric_response": {"method": "Perturbation theory in r²SCAN+rVV10 by our DFT code, on a shifted 2×2×2 mesh, with the ions' part from the harmonic modes at Γ. One soft mode can dominate that part in a cell.", "known_error": "These weren't themselves checked against measurements. In 356 oxide cells both constants were a median 2% above those of a method in VASP, whose static constant erred by about 25% against measured oxides. That one was 1.6 to 1.8 times too high for five of nine films with much La or Zr, and only 0.4 to 0.6 of the four highest measured constants, those of Nb₂O₅, SrTa₂O₆, LaLuO₃ and a bismuth borate.", "electronic_dielectric_constant": 2.25, "static_dielectric_constant": 4.41, "mean_born_charges_e": {"B": 2.22, "Mg": 2.02, "O": -1.56, "Si": 3.13}}, "run_times": ["r²SCAN+rVV10 relaxation, perturbation theory with a field and Allen–Feldman sums in our DFT code (103 atoms): 389 s on 16 vCPUs (AMD EPYC)."]}